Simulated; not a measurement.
{"formula": "GdRh2Si2", "space_group": "I4/mmm", "property": "relaxed structure and ground state", "method": {"name": "r²SCAN+D3", "program": "dft", "in_general": "The crystal is relaxed with density functional theory in a plane-wave PAW code, using r²SCAN+D3, with spin. That is r²SCAN, a meta-GGA functional, with the D3(BJ) correction for dispersion forces. DFT starts from a learned potential's guess (PET-MAD or PET-OMat) where that lies near the starting structure, and from the starting structure too where the guess goes far. A few collinear magnetic orders are tried wherever a moment survives, and the relaxation keeps the starting symmetry unless such an order lowers it. All this is at 0 K, for perfectly ordered crystals, without zero-point energy, spin–orbit coupling or a Hubbard U. D3 adds an attraction between pairs of atoms, whose strength goes by their elements and their numbers of neighbours. It is used with Becke–Johnson damping and without its three-body term. D4 has one, but its pair terms differ too, since they depend on charges and have other fitted numbers. In the binding between layers, chains or molecules, that difference outweighed the triples in about half of 38 crystals that we compared. For some elements the pairs' strength can change abruptly with the number of neighbours, which put steps of up to 75 meV per atom in the energies of their measured crystals as we scaled the cells. Such steps turned up with Cr, Mn, Fe, Co, Ni, Ge, Mo, Tc, Ru, Pd, In, Sn, W, Re, Tl and Pb, though seldom with some of them."}, "values": {"volume_Å3_per_atom": 16.17, "density_g_per_cm3": 8.61, "formation_energy_eV_per_atom": -1.199, "band_gap_eV": 0.0, "magnetic_order": "antiferromagnetic", "net_spin_moment_μB_per_formula_unit": 0.0, "largest_atomic_spin_moment_μB": 7.14}, "structure": {"cell": {"a": 4.029, "c": 9.963}, "sites": [["Gd", "2a", 0, 0, 0], ["Rh", "4d", 0, 0.5, 0.25], ["Si", "4e", 0, 0, 0.3771]], "relaxed_in": "r²SCAN+D3", "starting_structure": "a calculated one from the Materials Project", "before_relaxation": {"space_group": "I4/mmm", "cell": {"a": 4.054, "c": 10.013}, "sites": [["Gd", "2a", 0, 0, 0], ["Rh", "4d", 0, 0.5, 0.25], ["Si", "4e", 0, 0, 0.3769]]}}, "notes_on_the_results": {"notes": ["Relaxed GdRh₂Si₂: space group I4/mmm, 5 atoms in the primitive cell, 16.17 Å³ per atom, 8.61 g/cm³", "Neighbours: Gd has 8 Si at 3.10 Å and 8 Rh at 3.20 Å. Rh has 4 Si at 2.38 Å, 4 Rh at 2.85 Å and 4 Gd at 3.20 Å. Si has 4 Rh at 2.38 Å, 1 Si at 2.45 Å and 4 Gd at 3.10 Å.", "Formation energy: −1.199 eV per atom, from ferromagnetic hcp Gd (space group P6_3/mmc), fcc Rh (space group Fm-3m) and Si (space group Fd-3m).", "Magnetism: antiferromagnetic, with no net moment. Spins are parallel out to 5.70 Å, and opposed in all of the Gd–Gd pairs at 5.74 Å and in none at 8.06 Å. The spins form alternating (001) layers, 5.0 Å apart. The moments within atomic spheres, whose radii are about 0.4 of each atom's shortest bond and so grow with it, are Gd ±7.14 μB.", "This is the lowest state found from four collinear starts. On the structure relaxed from parallel spins, rougher runs with fewer k-points give the states these energies in meV per Gd, by the share of Gd–Gd pairs that are opposed: this order (none at 4.03 Å, none at 5.70 Å and all at 5.73 Å), −39; all at 4.03 Å, none at 5.70 Å and half at 5.73 Å, −22; parallel, 0; half at 4.03 Å, all at 5.70 Å and half at 5.73 Å, +2.7. With each relaxed and with the full k-points, this state lies 35 meV per Gd below parallel spins.", "Band gap (r²SCAN+D3): none, so it is a metal. The density of states at the Fermi level, averaged over about 0.1 eV, is 0.24 per eV per atom."]}, "run_times": {"this_calculation": ["r²SCAN+D3 single point, 7 runs (spin-polarised): from 5 s (5 atoms, 128 k-points) to 10 s (5 atoms, 1,125 k-points) on 4 vCPUs (AMD EPYC), summing to 49 s.", "r²SCAN+D3 single point, 2 runs (10 atoms, spin-polarised): 15 s (288 k-points, light settings) and 36 s (576 k-points) on 16 vCPUs.", "r²SCAN+D3 relaxation (5 atoms, 512 k-points, spin-polarised, 6 steps): 11 s on 4 vCPUs (AMD EPYC).", "r²SCAN+D3 relaxation (10 atoms, 576 k-points, spin-polarised, 4 steps): 20 s on 16 vCPUs (Intel Xeon).", "r²SCAN+D3 single point with band energies (10 atoms, 576 k-points, bands at 148 k-points, spin-polarised): 19 s on 16 vCPUs (Intel Xeon).", "s-dftd3, D3 dispersion energies at several volumes (5 atoms): 1 s on 4 vCPUs (AMD EPYC).", "Together these used 28 vCPU-minutes."]}}